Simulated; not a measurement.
{"formula": "SrAl5", "space_group": "P6/mmm", "property": "relaxed structure and formation energy", "method": {"name": "r²SCAN", "program": "dft", "known_error": "On alloys and other crystals with few anions or none in our tests, it missed measured formation enthalpies by 0.05 eV per atom and volumes by 1.5% on average. Its competing phases and elements may have used any of our builds. Put on one zero, their energies agreed within 0.13 meV per atom in nine of ten, but about one magnetic run in fifty ended in another state."}, "notes": ["A learned potential took the relaxation's first steps, and DFT finished it. No distortion of lower symmetry was looked for, except any that an order of spins or orbitals brings, so the crystal may be unstable against one.", "The hull is built from a list of measured and predicted phases of these elements, in the same method. Most of those were relaxed by a learned potential and then loosely by DFT, which in a few left the potential's cell as it was.", "The states at the Fermi level are averaged over about 0.1 eV.", "A label such as Al1 counts that element's sites, in the structure's order.", "The formation energy is relative to fcc Sr (ferromagnetic in r²SCAN, unlike the real metal; the moments lower that metal by about 8 meV per Sr atom) and fcc Al.", "Our list of phases has no other structure of this formula, so none was compared."], "structure": {"cell": {"a": 5.74, "c": 4.345}, "sites": [["Sr", "1a", 0, 0, 0], ["Al", "2c", "1/3", "2/3", 0], ["Al", "3g", 0.5, 0, 0.5]], "relaxed_in": "r²SCAN", "before_relaxation": {"source": "a calculated one from the Open Quantum Materials Database", "space_group": "P6/mmm", "cell": {"a": 5.771, "c": 4.368}, "sites": [["Sr", "1a", 0, 0, 0], ["Al", "2c", "1/3", "2/3", 0], ["Al", "3g", 0.5, 0, 0.5]]}}, "values": {"formation_energy_eV_per_atom": -0.154, "energy_above_hull_meV_per_atom": 63, "cohesive_energy_eV_per_atom": 3.45, "band_gap_eV": 0.0, "states_at_fermi_level_per_eV_per_atom": 0.4, "unenhanced_sommerfeld_coefficient_mJ_per_K2_per_mol_of_atoms": 0.93, "density_g_per_cm3": 2.98, "volume_Å3_per_atom": 20.67, "magnetic_order": "none", "dimensions_of_bonding": 3, "is_polar": false, "nearest_neighbours_Å": {"Al–Al": 2.73, "Sr–Al": 3.31}, "neighbours": {"Sr": "18 Al (6 at 3.31 and 12 at 3.60 Å)", "Al1": "9 Al (6 at 2.73 and 3 at 3.31 Å) and 3 Sr at 3.31 Å", "Al2": "8 Al (4 at 2.73 and 4 at 2.87 Å) and 4 Sr at 3.60 Å [icosahedron]"}, "lowest_mixture_of_other_formulas": [{"formula": "SrAl4", "space_group": "I4/mmm", "share_of_atoms": 0.833, "formation_energy_eV_per_atom": -0.26, "structure_is_from": "the Materials Project"}, {"formula": "Al", "share_of_atoms": 0.167}], "energy_above_that_mixture_meV_per_atom": 63}, "notes_on_the_results": {"notes": ["The relaxed crystal is itself among the listed phases, one from OQMD.", "No moments survive from a start with parallel spins."]}, "run_times": {"relaxation_and_ground_state": ["The learned potential PET-MAD, first guess at the structure, which DFT may not use (6 atoms): 24 s on 4 vCPUs (Intel Xeon).", "r²SCAN single point, 4 runs (6 atoms): from 5 s (288 k-points, light settings) to 7 s (891 k-points) on 4 vCPUs (AMD EPYC), summing to 24 s.", "r²SCAN relaxation (6 atoms, 441 k-points, 6 steps): 8 s on 4 vCPUs (AMD EPYC).", "r²SCAN relaxation (6 atoms, 891 k-points, 4 steps): 7 s on 16 vCPUs (AMD EPYC).", "r²SCAN single point with band energies (6 atoms, 441 k-points, bands at 166 k-points): 8 s on 4 vCPUs (AMD EPYC).", "Together these used 6.1 vCPU-minutes."]}}